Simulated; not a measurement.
{"material": "amorphous InPrO₃ on GaN", "family": "amorphous insulators on GaN and silicon carbide", "design": {"channel": "GaN", "host": "In", "guest": "Pr", "share": 0.5, "nitrogen": 0}, "what": "one periodic stack of amorphous InPrO₃ and GaN(0001), with two interfaces", "formula": "Ga120In22Pr22H18N120O75", "method": "Quenched from the melt with the learned potential PET-MAD, and partly relaxed in r²SCAN (our DFT code) with the channel's inner planes held. The barriers use this stack's line-up, HSE06 edges for the channel, and dielectric-dependent PBE0 edges for the vibrating glass. The channel is two mirrored halves, whose backs are capped with hydrogen and face each other across a gap.", "check_against_measurements": {"summary": "Barriers for holes were compared with 18 photoemission values from three groups, mostly of simple oxides on GaN. A change of insulator within one group's values was 0.63 eV off, against 1.03 eV for predicting no change, but among the metal oxides alone it was hardly better than predicting no change. Barriers for electrons failed the same check (1.6 eV off, no better than no change), and oxynitrides, the interface's own dipole and the other properties are unchecked.", "properties": {"barrier for holes": {"bar": "missed, with an error in a change of 0.63 eV, where 0.5 was allowed and predicting no change gives 1.03", "least_change_taken_as_resolved": "0.65 eV"}}, "failed": {"barrier for electrons": "an error in a change of 1.63 eV, against a bar of 0.50 and 1.60 for predicting no change"}}, "known_limit": "Against 12 measured cases on GaN and SiC, ten of this method's conduction edges were within about 0.8 eV, as often high as low. MgO's was about 3 eV too low, and that of an oxide of Al and Ti 1.5 eV too high. So a change in the barrier for electrons between insulators was no better than predicting none. Where our DFT code holds a lanthanide's 4f shell in the core, it uses pslibrary's PAW files with an added f projector. That projector was set by agreement with VASP, so a repeat in VASP isn't wholly independent.", "caveats": ["The learned potential treated Pr as La. DFT has Pr with its 4f shell in the core, so the edges leave out any 4f levels.", "By our own rule, a cell is partly crystallised if its cations' strongest Bragg peak is over half a perfect crystal's. Glassy ones have 0.15 to 0.4 of it, and some lie between.", "The hybrid's gaps of these glasses can miss those of real films by about 2 eV either way. Silica's is 9.9 eV against a measured 8.9 (Afanas'ev and Stesmans, 2000), and MgO's barriers on GaN are 2.3 eV for holes and 0.1 for electrons, against a measured 1.2 and 2.8 (Supardan and colleagues, 2019)."], "quench_ps": 13.8, "partly_crystallised": false, "strongest_bragg_peak_of_the_cations": 0.247, "barriers_ev": {"electrons": -0.307, "holes": 0.983}, "r2scan_gap_at_one_k_point_ev": 2.29, "largest_force_left_ev_angstrom": 0.09, "structure_from_learned_potential": {"lattice_angstrom": [[9.567, 5.524, 0.0], [-9.567, 5.524, 0.0], [0.0, 0.0, 47.596]], "sites_fractional": [["Ga", 0.9996, 0.503, 0.5919], ["Ga", 0.1665, 0.8328, 0.588], ["Ga", 0.0039, 0.003, 0.5901], ["Ga", 0.1679, 0.3363, 0.5917], ["Ga", 0.3383, 0.6719, 0.5914], ["Ga", 0.3327, 0.1674, 0.5889], ["Ga", 0.4983, 0.4996, 0.5897], ["Ga", 0.6721, 0.8411, 0.5878], ["Ga", 0.5033, 0.0037, 0.5805], ["Ga", 0.6705, 0.3381, 0.5899], ["Ga", 0.8245, 0.6661, 0.5899], ["Ga", 0.8394, 0.1708, 0.5908], ["N", 0.1693, 0.6666, 0.5766], ["N", 0.3345, 0.0021, 0.575], ["N", 0.1685, 0.1704, 0.5762], ["N", 0.3334, 0.5031, 0.5768], ["N", 0.501, 0.8355, 0.5751], ["N", 0.5014, 0.3337, 0.5762], ["N", 0.6614, 0.6686, 0.5753], ["N", 0.8397, 0.0063, 0.5756], ["N", 0.6719, 0.171, 0.576], ["N", 0.835, 0.5037, 0.5765], ["N", 0.9978, 0.833, 0.5764], ["N", 0.0023, 0.3383, 0.5769], ["Ga", 0.1668, 0.6653, 0.5356], ["Ga", 0.3314, 0.0003, 0.5336], ["Ga", 0.1662, 0.1676, 0.5353], ["Ga", 0.3329, 0.4998, 0.5358], ["Ga", 0.4994, 0.8306, 0.5339], ["Ga", 0.5004, 0.3338, 0.5352], ["Ga", 0.666, 0.6663, 0.5348], ["Ga", 0.835, 0.0016, 0.535], ["Ga", 0.6703, 0.1699, 0.5342], ["Ga", 0.8346, 0.5011, 0.5355], ["Ga", 0.9988, 0.8332, 0.5353], ["Ga", 0.0012, 0.3348, 0.5359], ["N", 0.0, 0.5, 0.5215], ["N", 0.1667, 0.8333, 0.5215], ["N", 0.0, 0.0, 0.5215], ["N", 0.1667, 0.3333, 0.5215], ["N", 0.3333, 0.6667, 0.5215], ["N", 0.3333, 0.1667, 0.5215], ["N", 0.5, 0.5, 0.5215], ["N", 0.6667, 0.8333, 0.5215], ["N", 0.5, 0.0, 0.5215], ["N", 0.6667, 0.3333, 0.5215], ["N", 0.8333, 0.6667, 0.5215], ["N", 0.8333, 0.1667, 0.5215], ["Ga", 0.0, 0.5, 0.4804], ["Ga", 0.1667, 0.8333, 0.4804], ["Ga", 0.0, 0.0, 0.4804], ["Ga", 0.1667, 0.3333, 0.4804], ["Ga", 0.3333, 0.6667, 0.4804], ["Ga", 0.3333, 0.1667, 0.4804], ["Ga", 0.5, 0.5, 0.4804], ["Ga", 0.6667, 0.8333, 0.4804], ["Ga", 0.5, 0.0, 0.4804], ["Ga", 0.6667, 0.3333, 0.4804], ["Ga", 0.8333, 0.6667, 0.4804], ["Ga", 0.8333, 0.1667, 0.4804], ["N", 0.1667, 0.6667, 0.4669], ["N", 0.3333, 1.0, 0.4669], ["N", 0.1667, 0.1667, 0.4669], ["N", 0.3333, 0.5, 0.4669], ["N", 0.5, 0.8333, 0.4669], ["N", 0.5, 0.3333, 0.4669], ["N", 0.6667, 0.6667, 0.4669], ["N", 0.8333, 1.0, 0.4669], ["N", 0.6667, 0.1667, 0.4669], ["N", 0.8333, 0.5, 0.4669], ["N", 0.0, 0.8333, 0.4669], ["N", 1.0, 0.3333, 0.4669], ["Ga", 0.1667, 0.6667, 0.4258], ["Ga", 0.3333, 1.0, 0.4258], ["Ga", 0.1667, 0.1667, 0.4258], ["Ga", 0.3333, 0.5, 0.4258], ["Ga", 0.5, 0.8333, 0.4258], ["Ga", 0.5, 0.3333, 0.4258], ["Ga", 0.6667, 0.6667, 0.4258], ["Ga", 0.8333, 1.0, 0.4258], ["Ga", 0.6667, 0.1667, 0.4258], ["Ga", 0.8333, 0.5, 0.4258], ["Ga", 0.0, 0.8333, 0.4258], ["Ga", 1.0, 0.3333, 0.4258], ["N", 0.0, 0.5, 0.4123], ["N", 0.1667, 0.8333, 0.4123], ["N", 0.0, 0.0, 0.4123], ["N", 0.1667, 0.3333, 0.4123], ["N", 0.3333, 0.6667, 0.4123], ["N", 0.3333, 0.1667, 0.4123], ["N", 0.5, 0.5, 0.4123], ["N", 0.6667, 0.8333, 0.4123], ["N", 0.5, 0.0, 0.4123], ["N", 0.6667, 0.3333, 0.4123], ["N", 0.8333, 0.6667, 0.4123], ["N", 0.8333, 0.1667, 0.4123], ["Ga", 0.0, 0.5, 0.3712], ["Ga", 0.1667, 0.8333, 0.3712], ["Ga", 0.0, 0.0, 0.3712], ["Ga", 0.1667, 0.3333, 0.3712], ["Ga", 0.3333, 0.6667, 0.3712], ["Ga", 0.3333, 0.1667, 0.3712], ["Ga", 0.5, 0.5, 0.3712], ["Ga", 0.6667, 0.8333, 0.3712], ["Ga", 0.5, 0.0, 0.3712], ["Ga", 0.6667, 0.3333, 0.3712], ["Ga", 0.8333, 0.6667, 0.3712], ["Ga", 0.8333, 0.1667, 0.3712], ["N", 0.1667, 0.6667, 0.3578], ["N", 0.3333, 1.0, 0.3578], ["N", 0.1667, 0.1667, 0.3578], ["N", 0.3333, 0.5, 0.3578], ["N", 0.5, 0.8333, 0.3578], ["N", 0.5, 0.3333, 0.3578], ["N", 0.6667, 0.6667, 0.3578], ["N", 0.8333, 1.0, 0.3578], ["N", 0.6667, 0.1667, 0.3578], ["N", 0.8333, 0.5, 0.3578], ["N", 0.0, 0.8333, 0.3578], ["N", 1.0, 0.3333, 0.3578], ["H", 0.3333, 1.0, 0.3363], ["H", 0.1667, 0.1667, 0.3363], ["H", 0.3333, 0.5, 0.3363], ["H", 0.5, 0.8333, 0.3363], ["H", 0.6667, 0.6667, 0.3363], ["H", 0.6667, 0.1667, 0.3363], ["H", 0.8333, 0.5, 0.3363], ["H", 0.0, 0.8333, 0.3363], ["H", 1.0, 0.3333, 0.3363], ["Ga", 0.0025, 0.4997, 0.0087], ["Ga", 0.1705, 0.8378, 0.0002], ["Ga", 0.9981, 0.9967, 0.9996], ["Ga", 0.162, 0.3324, 0.9985], ["Ga", 0.337, 0.6666, 0.9961], ["Ga", 0.3304, 0.1664, 0.0015], ["Ga", 0.4943, 0.4946, 0.9976], ["Ga", 0.6645, 0.8255, 0.9977], ["Ga", 0.5004, 0.9994, 0.9994], ["Ga", 0.6737, 0.3355, 0.0006], ["Ga", 0.8361, 0.6681, 0.0011], ["Ga", 0.8246, 0.1528, 0.0025], ["N", 0.1709, 0.6677, 0.0126], ["N", 0.3348, 0.0008, 0.0141], ["N", 0.163, 0.1674, 0.0133], ["N", 0.3304, 0.4991, 0.0122], ["N", 0.5004, 0.8317, 0.012], ["N", 0.5033, 0.3338, 0.0128], ["N", 0.6639, 0.6593, 0.0127], ["N", 0.8299, 0.9894, 0.0143], ["N", 0.6642, 0.1655, 0.0143], ["N", 0.8359, 0.5011, 0.0147], ["N", 0.0024, 0.8327, 0.0139], ["N", 0.9935, 0.3274, 0.014], ["Ga", 0.1707, 0.6697, 0.0549], ["Ga", 0.3342, 0.0004, 0.0547], ["Ga", 0.1659, 0.1666, 0.0543], ["Ga", 0.3334, 0.5003, 0.0535], ["Ga", 0.5009, 0.8332, 0.0535], ["Ga", 0.5004, 0.334, 0.0541], ["Ga", 0.6652, 0.6656, 0.0538], ["Ga", 0.8327, 0.9972, 0.0547], ["Ga", 0.6656, 0.1661, 0.0549], ["Ga", 0.8316, 0.5, 0.0559], ["Ga", 0.0005, 0.8337, 0.0546], ["Ga", 0.9997, 0.3305, 0.0556], ["N", 0.0, 0.5, 0.068], ["N", 0.1667, 0.8333, 0.068], ["N", 0.0, 0.0, 0.068], ["N", 0.1667, 0.3333, 0.068], ["N", 0.3333, 0.6667, 0.068], ["N", 0.3333, 0.1667, 0.068], ["N", 0.5, 0.5, 0.068], ["N", 0.6667, 0.8333, 0.068], ["N", 0.5, 0.0, 0.068], ["N", 0.6667, 0.3333, 0.068], ["N", 0.8333, 0.6667, 0.068], ["N", 0.8333, 0.1667, 0.068], ["Ga", 0.0, 0.5, 0.1091], ["Ga", 0.1667, 0.8333, 0.1091], ["Ga", 0.0, 0.0, 0.1091], ["Ga", 0.1667, 0.3333, 0.1091], ["Ga", 0.3333, 0.6667, 0.1091], ["Ga", 0.3333, 0.1667, 0.1091], ["Ga", 0.5, 0.5, 0.1091], ["Ga", 0.6667, 0.8333, 0.1091], ["Ga", 0.5, 0.0, 0.1091], ["Ga", 0.6667, 0.3333, 0.1091], ["Ga", 0.8333, 0.6667, 0.1091], ["Ga", 0.8333, 0.1667, 0.1091], ["N", 0.1667, 0.6667, 0.1226], ["N", 0.3333, 1.0, 0.1226], ["N", 0.1667, 0.1667, 0.1226], ["N", 0.3333, 0.5, 0.1226], ["N", 0.5, 0.8333, 0.1226], ["N", 0.5, 0.3333, 0.1226], ["N", 0.6667, 0.6667, 0.1226], ["N", 0.8333, 1.0, 0.1226], ["N", 0.6667, 0.1667, 0.1226], ["N", 0.8333, 0.5, 0.1226], ["N", 0.0, 0.8333, 0.1226], ["N", 1.0, 0.3333, 0.1226], ["Ga", 0.1667, 0.6667, 0.1637], ["Ga", 0.3333, 1.0, 0.1637], ["Ga", 0.1667, 0.1667, 0.1637], ["Ga", 0.3333, 0.5, 0.1637], ["Ga", 0.5, 0.8333, 0.1637], ["Ga", 0.5, 0.3333, 0.1637], ["Ga", 0.6667, 0.6667, 0.1637], ["Ga", 0.8333, 1.0, 0.1637], ["Ga", 0.6667, 0.1667, 0.1637], ["Ga", 0.8333, 0.5, 0.1637], ["Ga", 0.0, 0.8333, 0.1637], ["Ga", 1.0, 0.3333, 0.1637], ["N", 0.0, 0.5, 0.1771], ["N", 0.1667, 0.8333, 0.1771], ["N", 0.0, 0.0, 0.1771], ["N", 0.1667, 0.3333, 0.1771], ["N", 0.3333, 0.6667, 0.1771], ["N", 0.3333, 0.1667, 0.1771], ["N", 0.5, 0.5, 0.1771], ["N", 0.6667, 0.8333, 0.1771], ["N", 0.5, 0.0, 0.1771], ["N", 0.6667, 0.3333, 0.1771], ["N", 0.8333, 0.6667, 0.1771], ["N", 0.8333, 0.1667, 0.1771], ["Ga", 0.0, 0.5, 0.2183], ["Ga", 0.1667, 0.8333, 0.2183], ["Ga", 0.0, 0.0, 0.2183], ["Ga", 0.1667, 0.3333, 0.2183], ["Ga", 0.3333, 0.6667, 0.2183], ["Ga", 0.3333, 0.1667, 0.2183], ["Ga", 0.5, 0.5, 0.2183], ["Ga", 0.6667, 0.8333, 0.2183], ["Ga", 0.5, 0.0, 0.2183], ["Ga", 0.6667, 0.3333, 0.2183], ["Ga", 0.8333, 0.6667, 0.2183], ["Ga", 0.8333, 0.1667, 0.2183], ["N", 0.1667, 0.6667, 0.2317], ["N", 0.3333, 1.0, 0.2317], ["N", 0.1667, 0.1667, 0.2317], ["N", 0.3333, 0.5, 0.2317], ["N", 0.5, 0.8333, 0.2317], ["N", 0.5, 0.3333, 0.2317], ["N", 0.6667, 0.6667, 0.2317], ["N", 0.8333, 1.0, 0.2317], ["N", 0.6667, 0.1667, 0.2317], ["N", 0.8333, 0.5, 0.2317], ["N", 0.0, 0.8333, 0.2317], ["N", 1.0, 0.3333, 0.2317], ["H", 0.3333, 1.0, 0.2531], ["H", 0.1667, 0.1667, 0.2531], ["H", 0.3333, 0.5, 0.2531], ["H", 0.5, 0.8333, 0.2531], ["H", 0.6667, 0.6667, 0.2531], ["H", 0.6667, 0.1667, 0.2531], ["H", 0.8333, 0.5, 0.2531], ["H", 0.0, 0.8333, 0.2531], ["H", 1.0, 0.3333, 0.2531], ["In", 0.9627, 0.0461, 0.7662], ["O", 0.0792, 0.2218, 0.7945], ["Pr", 0.2889, 0.496, 0.8426], ["Pr", 0.2957, 0.8825, 0.8421], ["O", 0.3583, 0.3268, 0.8307], ["O", 0.6834, 0.5105, 0.8144], ["In", 0.4993, 0.318, 0.6474], ["In", 0.0839, 0.6389, 0.715], ["In", 0.3891, 0.4762, 0.7081], ["O", 0.8721, 0.3091, 0.8888], ["O", 0.7722, 0.2232, 0.7912], ["O", 0.8464, 0.6495, 0.9628], ["O", 0.362, 0.6903, 0.6302], ["O", 0.0869, 0.2754, 0.8515], ["Pr", 0.9813, 0.7441, 0.6541], ["O", 0.1848, 0.8491, 0.9617], ["Pr", 0.1651, 0.0783, 0.9274], ["O", 0.7817, 0.1026, 0.8433], ["O", 0.0629, 0.5556, 0.7553], ["O", 0.4746, 0.4863, 0.9588], ["O", 0.2292, 0.4078, 0.7395], ["O", 0.1727, 0.3417, 0.6305], ["O", 0.6908, 0.0184, 0.6776], ["O", 0.2742, 0.0655, 0.8566], ["O", 0.0546, 0.5465, 0.9271], ["O", 0.2674, 0.8474, 0.7347], ["Pr", 0.3051, 0.32, 0.7736], ["O", 0.9987, 0.1544, 0.9178], ["In", 0.8177, 0.3079, 0.746], ["O", 0.22, 0.479, 0.6875], ["O", 0.9998, 0.5144, 0.6307], ["Pr", 0.2889, 0.4778, 0.9282], ["O", 0.0454, 0.4804, 0.8269], ["Pr", 0.9499, 0.589, 0.7947], ["O", 0.6309, 0.1557, 0.727], ["Pr", 0.6065, 0.8081, 0.8748], ["In", 0.8186, 0.9742, 0.9386], ["O", 0.8416, 0.177, 0.6292], ["In", 0.1602, 0.1424, 0.8334], ["O", 0.8067, 0.8255, 0.9072], ["Pr", 0.6245, 0.1359, 0.8755], ["O", 0.7632, 0.4481, 0.7617], ["O", 0.5138, 0.7806, 0.8297], ["In", 0.8474, 0.0135, 0.6513], ["O", 0.1155, 0.8382, 0.9055], ["In", 0.6799, 0.5378, 0.8581], ["O", 0.7452, 0.7463, 0.8449], ["O", 0.1132, 0.9973, 0.7997], ["O", 0.9429, 0.7106, 0.7082], ["In", 0.008, 0.9506, 0.7054], ["O", 0.8106, 0.9453, 0.7982], ["O", 0.674, 0.8697, 0.6255], ["In", 0.9248, 0.8541, 0.8189], ["In", 0.404, 0.2621, 0.8748], ["In", 0.0163, 0.7007, 0.9394], ["O", 0.1374, 0.0609, 0.7417], ["In", 0.2198, 0.9485, 0.7675], ["O", 0.0214, 0.1418, 0.6841], ["Pr", 0.9095, 0.3084, 0.9378], ["O", 0.4468, 0.1389, 0.9075], ["O", 0.5993, 0.3215, 0.8583], ["O", 0.3293, 0.1749, 0.963], ["O", 0.2159, 0.7901, 0.7952], ["O", 0.5165, 0.1659, 0.6738], ["In", 0.9465, 0.8097, 0.8796], ["In", 0.1791, 0.532, 0.649], ["In", 0.06, 0.3116, 0.7111], ["O", 0.8394, 0.8911, 0.7352], ["O", 0.1729, 0.7046, 0.676], ["Pr", 0.0134, 0.5367, 0.8761], ["O", 0.7987, 0.1185, 0.965], ["Pr", 0.6179, 0.692, 0.799], ["O", 0.0106, 0.7385, 0.8426], ["O", 0.5528, 0.8557, 0.77], ["O", 0.9932, 0.9842, 0.9614], ["Pr", 0.5839, 0.2766, 0.8023], ["O", 0.532, 0.5607, 0.884], ["O", 0.1813, 0.9917, 0.6789], ["O", 0.5616, 0.6773, 0.7073], ["O", 0.1293, 0.348, 0.9613], ["O", 0.8615, 0.7324, 0.7802], ["O", 0.3699, 0.3125, 0.6813], ["Pr", 0.3505, 0.85, 0.9278], ["O", 0.9022, 0.1713, 0.7401], ["Pr", 0.6702, 0.6092, 0.9318], ["O", 0.4971, 0.4107, 0.7369], ["Pr", 0.6031, 0.6917, 0.6544], ["O", 0.5144, 0.0584, 0.8253], ["In", 0.9441, 0.2644, 0.8178], ["O", 0.3967, 0.1531, 0.771], ["O", 0.3398, 0.6779, 0.9574], ["Pr", 0.6672, 0.9523, 0.7235], ["Pr", 0.4349, 0.1782, 0.719], ["O", 0.6713, 0.3282, 0.6283], ["O", 0.9277, 0.4016, 0.7054], ["O", 0.288, 0.2946, 0.9031], ["O", 0.7196, 0.0195, 0.9028], ["In", 0.6434, 0.9914, 0.8063], ["In", 0.9207, 0.1333, 0.8779], ["O", 0.4413, 0.8946, 0.8807], ["Pr", 0.3415, 0.9266, 0.6592], ["O", 0.1819, 0.8457, 0.6259], ["In", 0.5133, 0.2012, 0.9471], ["O", 0.9842, 0.9925, 0.8576], ["O", 0.7033, 0.3473, 0.9613], ["O", 0.6668, 0.7973, 0.9595], ["O", 0.3298, 0.152, 0.6277], ["O", 0.4956, 0.4863, 0.6285], ["O", 0.7904, 0.6644, 0.6276], ["O", 0.2482, 0.5821, 0.8827], ["O", 0.0133, 0.0115, 0.6289], ["O", 0.4931, 0.012, 0.9607], ["In", 0.1819, 0.1758, 0.6538], ["O", 0.8388, 0.8417, 0.6747], ["Pr", 0.7595, 0.2524, 0.6662], ["Pr", 0.7464, 0.6337, 0.7352], ["Pr", 0.3074, 0.6858, 0.7658], ["O", 0.8284, 0.5884, 0.8916], ["O", 0.3756, 0.5441, 0.7928]]}, "structure_after_r2scan": {"lattice_angstrom": [[9.567, 5.524, 0.0], [-9.567, 5.524, 0.0], [0.0, 0.0, 47.596]], "sites_fractional": [["Ga", 0.9993, 0.5027, 0.5922], ["Ga", 0.1661, 0.8319, 0.5882], ["Ga", 0.0037, 0.0026, 0.5902], ["Ga", 0.1675, 0.3356, 0.5917], ["Ga", 0.3378, 0.6712, 0.5917], ["Ga", 0.3322, 0.1665, 0.589], ["Ga", 0.4982, 0.4981, 0.5904], ["Ga", 0.6715, 0.84, 0.5883], ["Ga", 0.5031, 0.0029, 0.5811], ["Ga", 0.6707, 0.3367, 0.5904], ["Ga", 0.825, 0.6649, 0.5903], ["Ga", 0.8389, 0.1701, 0.5913], ["N", 0.169, 0.6659, 0.5765], ["N", 0.3342, 0.0012, 0.5751], ["N", 0.1685, 0.17, 0.5762], ["N", 0.3341, 0.5026, 0.5771], ["N", 0.5012, 0.8348, 0.5753], ["N", 0.5019, 0.333, 0.5764], ["N", 0.6617, 0.6675, 0.5758], ["N", 0.839, 0.0055, 0.5758], ["N", 0.6718, 0.1702, 0.5761], ["N", 0.8344, 0.5025, 0.5767], ["N", 0.9973, 0.8322, 0.5765], ["N", 0.0018, 0.3375, 0.5772], ["Ga", 0.1667, 0.6652, 0.5357], ["Ga", 0.3314, 0.0002, 0.5338], ["Ga", 0.1662, 0.1677, 0.5354], ["Ga", 0.3331, 0.4999, 0.536], ["Ga", 0.4994, 0.8306, 0.5341], ["Ga", 0.5006, 0.3339, 0.5354], ["Ga", 0.6659, 0.666, 0.5352], ["Ga", 0.8348, 0.0015, 0.5352], ["Ga", 0.6703, 0.1699, 0.5344], ["Ga", 0.8346, 0.501, 0.5357], ["Ga", 0.9986, 0.833, 0.5355], ["Ga", 0.001, 0.3347, 0.5361], ["N", 0.0, 0.5, 0.5215], ["N", 0.1667, 0.8333, 0.5215], ["N", 0.0, 0.0, 0.5215], ["N", 0.1667, 0.3333, 0.5215], ["N", 0.3333, 0.6667, 0.5215], ["N", 0.3333, 0.1667, 0.5215], ["N", 0.5, 0.5, 0.5215], ["N", 0.6667, 0.8333, 0.5215], ["N", 0.5, 0.0, 0.5215], ["N", 0.6667, 0.3333, 0.5215], ["N", 0.8333, 0.6667, 0.5215], ["N", 0.8333, 0.1667, 0.5215], ["Ga", 0.0, 0.5, 0.4804], ["Ga", 0.1667, 0.8333, 0.4804], ["Ga", 0.0, 0.0, 0.4804], ["Ga", 0.1667, 0.3333, 0.4804], ["Ga", 0.3333, 0.6667, 0.4804], ["Ga", 0.3333, 0.1667, 0.4804], ["Ga", 0.5, 0.5, 0.4804], ["Ga", 0.6667, 0.8333, 0.4804], ["Ga", 0.5, 0.0, 0.4804], ["Ga", 0.6667, 0.3333, 0.4804], ["Ga", 0.8333, 0.6667, 0.4804], ["Ga", 0.8333, 0.1667, 0.4804], ["N", 0.1667, 0.6667, 0.4669], ["N", 0.3333, 1.0, 0.4669], ["N", 0.1667, 0.1667, 0.4669], ["N", 0.3333, 0.5, 0.4669], ["N", 0.5, 0.8333, 0.4669], ["N", 0.5, 0.3333, 0.4669], ["N", 0.6667, 0.6667, 0.4669], ["N", 0.8333, 1.0, 0.4669], ["N", 0.6667, 0.1667, 0.4669], ["N", 0.8333, 0.5, 0.4669], ["N", 0.0, 0.8333, 0.4669], ["N", 1.0, 0.3333, 0.4669], ["Ga", 0.1667, 0.6667, 0.4258], ["Ga", 0.3333, 1.0, 0.4258], ["Ga", 0.1667, 0.1667, 0.4258], ["Ga", 0.3333, 0.5, 0.4258], ["Ga", 0.5, 0.8333, 0.4258], ["Ga", 0.5, 0.3333, 0.4258], ["Ga", 0.6667, 0.6667, 0.4258], ["Ga", 0.8333, 1.0, 0.4258], ["Ga", 0.6667, 0.1667, 0.4258], ["Ga", 0.8333, 0.5, 0.4258], ["Ga", 0.0, 0.8333, 0.4258], ["Ga", 1.0, 0.3333, 0.4258], ["N", 0.0, 0.5, 0.4123], ["N", 0.1667, 0.8333, 0.4123], ["N", 0.0, 0.0, 0.4123], ["N", 0.1667, 0.3333, 0.4123], ["N", 0.3333, 0.6667, 0.4123], ["N", 0.3333, 0.1667, 0.4123], ["N", 0.5, 0.5, 0.4123], ["N", 0.6667, 0.8333, 0.4123], ["N", 0.5, 0.0, 0.4123], ["N", 0.6667, 0.3333, 0.4123], ["N", 0.8333, 0.6667, 0.4123], ["N", 0.8333, 0.1667, 0.4123], ["Ga", 0.0, 0.5, 0.3712], ["Ga", 0.1667, 0.8333, 0.3712], ["Ga", 0.0, 0.0, 0.3712], ["Ga", 0.1667, 0.3333, 0.3712], ["Ga", 0.3333, 0.6667, 0.3712], ["Ga", 0.3333, 0.1667, 0.3712], ["Ga", 0.5, 0.5, 0.3712], ["Ga", 0.6667, 0.8333, 0.3712], ["Ga", 0.5, 0.0, 0.3712], ["Ga", 0.6667, 0.3333, 0.3712], ["Ga", 0.8333, 0.6667, 0.3712], ["Ga", 0.8333, 0.1667, 0.3712], ["N", 0.1667, 0.6667, 0.3578], ["N", 0.3333, 1.0, 0.3578], ["N", 0.1667, 0.1667, 0.3578], ["N", 0.3333, 0.5, 0.3578], ["N", 0.5, 0.8333, 0.3578], ["N", 0.5, 0.3333, 0.3578], ["N", 0.6667, 0.6667, 0.3578], ["N", 0.8333, 1.0, 0.3578], ["N", 0.6667, 0.1667, 0.3578], ["N", 0.8333, 0.5, 0.3578], ["N", 0.0, 0.8333, 0.3578], ["N", 1.0, 0.3333, 0.3578], ["H", 0.3333, 1.0, 0.3363], ["H", 0.1667, 0.1667, 0.3363], ["H", 0.3333, 0.5, 0.3363], ["H", 0.5, 0.8333, 0.3363], ["H", 0.6667, 0.6667, 0.3363], ["H", 0.6667, 0.1667, 0.3363], ["H", 0.8333, 0.5, 0.3363], ["H", 0.0, 0.8333, 0.3363], ["H", 1.0, 0.3333, 0.3363], ["Ga", 0.0021, 0.4994, 0.008], ["Ga", 0.1701, 0.8383, 0.0002], ["Ga", 0.997, 0.9963, 0.9995], ["Ga", 0.1613, 0.3329, 0.9976], ["Ga", 0.3366, 0.6667, 0.9952], ["Ga", 0.3295, 0.1662, 0.0011], ["Ga", 0.4936, 0.4944, 0.9969], ["Ga", 0.6638, 0.8249, 0.9977], ["Ga", 0.4998, 0.9993, 0.9993], ["Ga", 0.6735, 0.3349, 0.0], ["Ga", 0.8349, 0.6675, 0.0013], ["Ga", 0.8235, 0.1524, 0.002], ["N", 0.1709, 0.6678, 0.0123], ["N", 0.3344, 0.0014, 0.0141], ["N", 0.1625, 0.168, 0.0129], ["N", 0.3299, 0.4991, 0.0117], ["N", 0.4995, 0.8312, 0.0118], ["N", 0.5028, 0.3336, 0.0124], ["N", 0.6626, 0.6587, 0.0127], ["N", 0.8291, 0.9893, 0.0142], ["N", 0.6636, 0.1653, 0.0142], ["N", 0.8352, 0.5004, 0.0146], ["N", 0.0018, 0.8326, 0.014], ["N", 0.9933, 0.327, 0.0137], ["Ga", 0.1706, 0.6696, 0.0546], ["Ga", 0.3343, 0.0008, 0.0546], ["Ga", 0.1658, 0.1669, 0.054], ["Ga", 0.3333, 0.5004, 0.053], ["Ga", 0.5004, 0.833, 0.0532], ["Ga", 0.5005, 0.3343, 0.0537], ["Ga", 0.665, 0.6655, 0.0538], ["Ga", 0.8324, 0.9971, 0.0546], ["Ga", 0.6654, 0.1661, 0.0547], ["Ga", 0.8315, 0.4999, 0.0557], ["Ga", 0.0005, 0.8339, 0.0546], ["Ga", 0.9996, 0.3303, 0.0552], ["N", 0.0, 0.5, 0.068], ["N", 0.1667, 0.8333, 0.068], ["N", 0.0, 0.0, 0.068], ["N", 0.1667, 0.3333, 0.068], ["N", 0.3333, 0.6667, 0.068], ["N", 0.3333, 0.1667, 0.068], ["N", 0.5, 0.5, 0.068], ["N", 0.6667, 0.8333, 0.068], ["N", 0.5, 0.0, 0.068], ["N", 0.6667, 0.3333, 0.068], ["N", 0.8333, 0.6667, 0.068], ["N", 0.8333, 0.1667, 0.068], ["Ga", 0.0, 0.5, 0.1091], ["Ga", 0.1667, 0.8333, 0.1091], ["Ga", 0.0, 0.0, 0.1091], ["Ga", 0.1667, 0.3333, 0.1091], ["Ga", 0.3333, 0.6667, 0.1091], ["Ga", 0.3333, 0.1667, 0.1091], ["Ga", 0.5, 0.5, 0.1091], ["Ga", 0.6667, 0.8333, 0.1091], ["Ga", 0.5, 0.0, 0.1091], ["Ga", 0.6667, 0.3333, 0.1091], ["Ga", 0.8333, 0.6667, 0.1091], ["Ga", 0.8333, 0.1667, 0.1091], ["N", 0.1667, 0.6667, 0.1226], ["N", 0.3333, 1.0, 0.1226], ["N", 0.1667, 0.1667, 0.1226], ["N", 0.3333, 0.5, 0.1226], ["N", 0.5, 0.8333, 0.1226], ["N", 0.5, 0.3333, 0.1226], ["N", 0.6667, 0.6667, 0.1226], ["N", 0.8333, 1.0, 0.1226], ["N", 0.6667, 0.1667, 0.1226], ["N", 0.8333, 0.5, 0.1226], ["N", 0.0, 0.8333, 0.1226], ["N", 1.0, 0.3333, 0.1226], ["Ga", 0.1667, 0.6667, 0.1637], ["Ga", 0.3333, 1.0, 0.1637], ["Ga", 0.1667, 0.1667, 0.1637], ["Ga", 0.3333, 0.5, 0.1637], ["Ga", 0.5, 0.8333, 0.1637], ["Ga", 0.5, 0.3333, 0.1637], ["Ga", 0.6667, 0.6667, 0.1637], ["Ga", 0.8333, 1.0, 0.1637], ["Ga", 0.6667, 0.1667, 0.1637], ["Ga", 0.8333, 0.5, 0.1637], ["Ga", 0.0, 0.8333, 0.1637], ["Ga", 1.0, 0.3333, 0.1637], ["N", 0.0, 0.5, 0.1771], ["N", 0.1667, 0.8333, 0.1771], ["N", 0.0, 0.0, 0.1771], ["N", 0.1667, 0.3333, 0.1771], ["N", 0.3333, 0.6667, 0.1771], ["N", 0.3333, 0.1667, 0.1771], ["N", 0.5, 0.5, 0.1771], ["N", 0.6667, 0.8333, 0.1771], ["N", 0.5, 0.0, 0.1771], ["N", 0.6667, 0.3333, 0.1771], ["N", 0.8333, 0.6667, 0.1771], ["N", 0.8333, 0.1667, 0.1771], ["Ga", 0.0, 0.5, 0.2183], ["Ga", 0.1667, 0.8333, 0.2183], ["Ga", 0.0, 0.0, 0.2183], ["Ga", 0.1667, 0.3333, 0.2183], ["Ga", 0.3333, 0.6667, 0.2183], ["Ga", 0.3333, 0.1667, 0.2183], ["Ga", 0.5, 0.5, 0.2183], ["Ga", 0.6667, 0.8333, 0.2183], ["Ga", 0.5, 0.0, 0.2183], ["Ga", 0.6667, 0.3333, 0.2183], ["Ga", 0.8333, 0.6667, 0.2183], ["Ga", 0.8333, 0.1667, 0.2183], ["N", 0.1667, 0.6667, 0.2317], ["N", 0.3333, 1.0, 0.2317], ["N", 0.1667, 0.1667, 0.2317], ["N", 0.3333, 0.5, 0.2317], ["N", 0.5, 0.8333, 0.2317], ["N", 0.5, 0.3333, 0.2317], ["N", 0.6667, 0.6667, 0.2317], ["N", 0.8333, 1.0, 0.2317], ["N", 0.6667, 0.1667, 0.2317], ["N", 0.8333, 0.5, 0.2317], ["N", 0.0, 0.8333, 0.2317], ["N", 1.0, 0.3333, 0.2317], ["H", 0.3333, 1.0, 0.2531], ["H", 0.1667, 0.1667, 0.2531], ["H", 0.3333, 0.5, 0.2531], ["H", 0.5, 0.8333, 0.2531], ["H", 0.6667, 0.6667, 0.2531], ["H", 0.6667, 0.1667, 0.2531], ["H", 0.8333, 0.5, 0.2531], ["H", 0.0, 0.8333, 0.2531], ["H", 1.0, 0.3333, 0.2531], ["In", 0.9637, 0.0385, 0.7669], ["O", 0.0759, 0.2166, 0.7943], ["Pr", 0.2731, 0.4806, 0.8424], ["Pr", 0.295, 0.8693, 0.8419], ["O", 0.3454, 0.3124, 0.8314], ["O", 0.6404, 0.4972, 0.8145], ["In", 0.4982, 0.3114, 0.6481], ["In", 0.076, 0.6296, 0.7152], ["In", 0.3897, 0.471, 0.708], ["O", 0.8627, 0.3005, 0.8882], ["O", 0.7658, 0.2132, 0.7915], ["O", 0.8419, 0.647, 0.9631], ["O", 0.3593, 0.6922, 0.6304], ["O", 0.076, 0.2619, 0.8511], ["Pr", 0.9851, 0.7416, 0.6551], ["O", 0.1815, 0.8479, 0.9617], ["Pr", 0.1614, 0.0748, 0.9276], ["O", 0.7715, 0.0883, 0.8436], ["O", 0.0506, 0.5379, 0.7551], ["O", 0.4735, 0.4839, 0.958], ["O", 0.235, 0.419, 0.7404], ["O", 0.1721, 0.3414, 0.6304], ["O", 0.6919, 0.013, 0.6788], ["O", 0.2607, 0.0465, 0.8559], ["O", 0.044, 0.544, 0.9266], ["O", 0.2515, 0.8308, 0.7356], ["Pr", 0.3031, 0.3168, 0.7745], ["O", 0.9953, 0.1505, 0.9174], ["In", 0.8178, 0.3051, 0.7465], ["O", 0.2202, 0.4681, 0.687], ["O", 0.0002, 0.5163, 0.631], ["Pr", 0.293, 0.4767, 0.9266], ["O", 0.0376, 0.4705, 0.8277], ["Pr", 0.9549, 0.5851, 0.7949], ["O", 0.628, 0.1511, 0.7284], ["Pr", 0.5991, 0.8032, 0.8749], ["In", 0.8144, 0.9726, 0.9385], ["O", 0.839, 0.1732, 0.6297], ["In", 0.15, 0.1282, 0.8328], ["O", 0.8039, 0.8258, 0.9067], ["Pr", 0.6183, 0.1279, 0.8747], ["O", 0.7582, 0.4386, 0.7644], ["O", 0.5007, 0.7777, 0.8299], ["In", 0.8471, 0.0106, 0.6517], ["O", 0.1097, 0.8417, 0.9065], ["In", 0.662, 0.5296, 0.8588], ["O", 0.7333, 0.7371, 0.845], ["O", 0.0978, 0.9839, 0.7983], ["O", 0.9265, 0.6864, 0.7071], ["In", 0.0089, 0.9507, 0.7055], ["O", 0.8018, 0.9372, 0.7978], ["O", 0.6744, 0.8653, 0.6261], ["In", 0.9127, 0.8409, 0.819], ["In", 0.3922, 0.2415, 0.8737], ["In", 0.0121, 0.7001, 0.9399], ["O", 0.1449, 0.0624, 0.7412], ["In", 0.2172, 0.9418, 0.7681], ["O", 0.0245, 0.1398, 0.6847], ["Pr", 0.9122, 0.3053, 0.9367], ["O", 0.4418, 0.1288, 0.9073], ["O", 0.5943, 0.3163, 0.8585], ["O", 0.3275, 0.1725, 0.9626], ["O", 0.2077, 0.7766, 0.7953], ["O", 0.5131, 0.1571, 0.6743], ["In", 0.9413, 0.8028, 0.8795], ["In", 0.1788, 0.5302, 0.6494], ["In", 0.0618, 0.3092, 0.7119], ["O", 0.8429, 0.8853, 0.7358], ["O", 0.1724, 0.6971, 0.6767], ["Pr", 0.0025, 0.5294, 0.8762], ["O", 0.7958, 0.118, 0.9648], ["Pr", 0.6064, 0.6859, 0.7999], ["O", 0.0029, 0.725, 0.8428], ["O", 0.5425, 0.8424, 0.7687], ["O", 0.9891, 0.9823, 0.9615], ["Pr", 0.5832, 0.2728, 0.8016], ["O", 0.5243, 0.5656, 0.8873], ["O", 0.1792, 0.9805, 0.6796], ["O", 0.5708, 0.6651, 0.7061], ["O", 0.1294, 0.3506, 0.9603], ["O", 0.8493, 0.7171, 0.7816], ["O", 0.3682, 0.3028, 0.6822], ["Pr", 0.3471, 0.8515, 0.9279], ["O", 0.9019, 0.1655, 0.7405], ["Pr", 0.6707, 0.6123, 0.9315], ["O", 0.4926, 0.4011, 0.7375], ["Pr", 0.6162, 0.6869, 0.6549], ["O", 0.5095, 0.054, 0.8259], ["In", 0.9356, 0.2526, 0.8179], ["O", 0.3916, 0.1478, 0.7722], ["O", 0.3399, 0.6772, 0.9563], ["Pr", 0.6754, 0.9564, 0.7253], ["Pr", 0.4276, 0.172, 0.7196], ["O", 0.6698, 0.3212, 0.6289], ["O", 0.9231, 0.3902, 0.7046], ["O", 0.283, 0.2857, 0.902], ["O", 0.7122, 0.0131, 0.9029], ["In", 0.6349, 0.983, 0.806], ["In", 0.9125, 0.1226, 0.8779], ["O", 0.4352, 0.8874, 0.8812], ["Pr", 0.3385, 0.9196, 0.6596], ["O", 0.1793, 0.8443, 0.626], ["In", 0.5126, 0.2008, 0.9465], ["O", 0.9745, 0.9809, 0.8567], ["O", 0.7046, 0.3437, 0.9607], ["O", 0.6657, 0.7949, 0.9596], ["O", 0.328, 0.151, 0.6277], ["O", 0.4963, 0.4823, 0.6293], ["O", 0.7926, 0.6587, 0.6281], ["O", 0.2376, 0.5742, 0.8828], ["O", 0.0142, 0.0134, 0.6289], ["O", 0.4904, 0.0113, 0.9608], ["In", 0.1812, 0.1761, 0.6537], ["O", 0.8474, 0.8419, 0.6745], ["Pr", 0.7555, 0.2441, 0.6669], ["Pr", 0.7434, 0.6251, 0.7366], ["Pr", 0.2991, 0.6701, 0.7655], ["O", 0.8179, 0.5835, 0.8915], ["O", 0.3644, 0.5352, 0.7944]]}, "definitions": "The barrier for holes is the channel's valence edge less the insulator's, and that for electrons is the insulator's conduction edge less the channel's. By our own rule, the glass's valence edge passes over one filled level for every 20 anions, which in oxides usually puts it 0.2 to 0.7 eV under the highest, and with nitrogen can put it further. Its conduction edge passes over up to as many empty levels that are spread over fewer than ten atoms.", "run_times": ["r²SCAN and HSE06 on the channel's crystal in our DFT code (4 atoms): 11 s on 16 vCPUs (Intel Xeon).", "melt, quench and vibrations of the glass with PET-MAD, 6 runs (105 atoms): 906 to 2,257 s each on 4 vCPUs (AMD EPYC, Intel Xeon).", "r²SCAN relaxation of the glass in our DFT code, 6 runs (105 atoms): 140 to 1,167 s each on 16 vCPUs (AMD EPYC, Intel Xeon).", "levels of the glass in our DFT code, once with HSE06 and twice with dielectric-dependent PBE0, 6 runs (105 atoms): 323 to 586 s each on 16 vCPUs (AMD EPYC, Intel Xeon).", "melt and quench of the insulator on the channel with PET-MAD, 10 runs (287 atoms): 722 to 1,549 s each on 16 vCPUs (AMD EPYC, Intel Xeon).", "r²SCAN relaxation of the stack in our DFT code, 10 runs (377 atoms): 422 to 838 s each on 16 vCPUs (AMD EPYC, Intel Xeon)."]}